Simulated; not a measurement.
{"material": "Si₀.₁₈₇₅Ge₀.₈₁₂₅/Si₀.₉₀₆₂₅Sn₀.₀₉₃₇₅ on Si₀.₂₅Ge₀.₇₅(001)", "family": "junctions of silicon, germanium and tin", "design": {"substrate": "Si0.25Ge0.75", "face": "001", "first": "Si0.1875Ge0.8125", "second": "Si0.90625Sn0.09375"}, "junction": "Si₀.₁₈₇₅Ge₀.₈₁₂₅/Si₀.₉₀₆₂₅Sn₀.₀₉₃₇₅ on Si₀.₂₅Ge₀.₇₅(001)", "substrate": "Si0.25Ge0.75", "face": "001", "method": "VASP 6.6.1, with our DFT code for larger cells. Each layer is strained to the substrate's lattice and relaxed in r²SCAN+rVV10. Its band edges are HSE06's, plus the shift that spin–orbit coupling gives the valence edge in r²SCAN. A superlattice of the two, relaxed in r²SCAN, lines them up. An alloy's conduction edge is the centre of its lowest unfolded valley. An alloy's valence edge comes from the centre of its cell's three top levels, split again by the standard three-band formula, with its parents' calculated splitting under this strain and the cell's own strength of spin–orbit coupling. For both layers, our DFT code then relaxed the small cell and several random ones of 256 atoms in r²SCAN+rVV10, under the same strain, and calculated their levels in HSE06. The random cells' mean edges take the place of the small cell's. They are lined up with that cell by the mean potential at their atoms. The two programs' energies are matched at the small cell's highest filled and lowest empty levels, and our DFT code's unfolded weights are scaled to match VASP's in the small cell. The superlattice, the spin–orbit shift and the structures that are shown are the small cell's. In each random cell, the top levels that the strain leaves within 0.1 eV of the highest are averaged and split again, and a valley's centre leaves out levels over 1 eV above its median.", "check_against_measurements": {"summary": "Against 19 measured junctions on (001), the barrier for holes missed by 0.10 eV on average, which passed narrowly. Most were measured by only one laboratory each, 17 have pure silicon as one side, and only three differ in tin, by up to 10%. The four barriers for electrons all join silicon to alloys with at most 35% germanium, so those in germanium-rich or tin alloys are unchecked, as are junctions of germanium with its tin alloys, the (110) face and the gaps.", "properties": {"barrier for holes": {"bar": "met", "least_change_taken_as_resolved": "0.2 eV"}, "barrier for electrons": {"bar": "missed, with only four measured junctions against the six needed, though those were 0.05 eV off on average", "least_change_taken_as_resolved": "0.2 eV"}}}, "limits": "The atoms are at rest and the interfaces abrupt. Each layer is taken as coherent and uniform, whether or not it could be grown so. This method's gaps are mostly too small, by up to about 0.3 eV in cubic III–V compounds, 0.5 in cubic II–VI ones and 0.9 in ZnO, so it can close a narrow gap that is really open. The random cells' standard errors are only from the scatter between them, and their edges aren't known to have converged with their size. A widely spread valley's centre is only a rough stand-in for a band edge, since real states lie below it. It depends a little on how the two programs' energies are matched, and on how far up its levels are counted. Alloys of very unlike anions can have partly localised states above their valence edge. The check against measurements was made without the larger cells, so it doesn't test that step.", "definition": "A barrier is the step in energy that a carrier meets in passing from the first layer into the second, as the mean of the superlattice's two interfaces. For electrons it is the second layer's conduction edge less the first's, and for holes the first layer's valence edge less the second's.", "barriers_eV": {"HSE06": {"electrons": -0.527, "holes": 0.347}, "HSE06 with spin–orbit coupling": {"electrons": -0.527, "holes": 0.402}}, "alignment_as_calculated": "of type II, with electrons in the second layer and holes in the first, whose edges lie 0.40 eV apart", "first_layer": {"material": "Si0.1875Ge0.8125", "cell": "one special quasirandom structure of 32 atoms, and 4 random cells of 256 for its edges", "unstrained_a_by_Vegards_law_A": 5.609, "mean_strain_in_plane_percent": -0.23, "strain_along_growth_axis_percent": 0.04, "mean_tensile_stress_in_plane_GPa": -0.2, "mean_bond_lengths_A": {"Ge–Ge": 2.44, "Si–Ge": 2.402, "Si–Si": 2.362}, "band_gap_eV": {"HSE06": 1.011, "HSE06 with spin–orbit coupling": 0.929}, "standard_errors_of_the_random_cells_mean_eV": {"valence_edge": 0.001, "conduction_edge": 0.002, "gap": 0.003}, "HSE06_valleys_above_conduction_edge_eV": {"Δ": [0.0, 0.0, 0.04], "L": [0.04, 0.04, 0.04, 0.04], "X": [0.17, 0.17, 0.21], "Γ": [0.5]}, "splitting_of_top_two_valence_bands_from_its_parents_under_this_strain_eV": 0.022, "small_cells_own_highest_level_above_the_valence_edge_eV": -0.0, "structure_before_relaxing": {"cell_A": [[7.914, 0.0, 0.0], [0.0, 7.914, 0.0], [0.0, 0.0, 11.242]], "symbols": ["Ge", "Ge", "Si", "Ge", "Si", "Ge", "Ge", "Ge", "Ge", "Ge", "Ge", "Ge", "Si", "Ge", "Ge", "Ge", "Ge", "Si", "Ge", "Ge", "Ge", "Ge", "Ge", "Ge", "Ge", "Ge", "Si", "Ge", "Ge", "Si", "Ge", "Ge"], "positions_A": [[0.0, 0.0, 0.703], [1.978, 0.0, 2.108], [1.978, 1.978, 3.513], [0.0, 1.978, 4.919], [0.0, 0.0, 6.324], [1.978, 0.0, 7.729], [1.978, 1.978, 9.135], [0.0, 1.978, 10.54], [0.0, 3.957, 0.703], [1.978, 3.957, 2.108], [1.978, 5.935, 3.513], [0.0, 5.935, 4.919], [0.0, 3.957, 6.324], [1.978, 3.957, 7.729], [1.978, 5.935, 9.135], [0.0, 5.935, 10.54], [3.957, 0.0, 0.703], [5.935, 0.0, 2.108], [5.935, 1.978, 3.513], [3.957, 1.978, 4.919], [3.957, 0.0, 6.324], [5.935, 0.0, 7.729], [5.935, 1.978, 9.135], [3.957, 1.978, 10.54], [3.957, 3.957, 0.703], [5.935, 3.957, 2.108], [5.935, 5.935, 3.513], [3.957, 5.935, 4.919], [3.957, 3.957, 6.324], [5.935, 3.957, 7.729], [5.935, 5.935, 9.135], [3.957, 5.935, 10.54]]}, "structure_after_relaxing": {"cell_A": [[7.914, 0.0, 0.0], [0.0, 7.914, 0.0], [0.0, 0.0, 11.222]], "symbols": ["Ge", "Ge", "Si", "Ge", "Si", "Ge", "Ge", "Ge", "Ge", "Ge", "Ge", "Ge", "Si", "Ge", "Ge", "Ge", "Ge", "Si", "Ge", "Ge", "Ge", "Ge", "Ge", "Ge", "Ge", "Ge", "Si", "Ge", "Ge", "Si", "Ge", "Ge"], "positions_A": [[-0.032, -0.001, 0.732], [1.974, 0.026, 2.133], [1.969, 1.982, 3.526], [0.019, 1.98, 4.933], [-0.001, 0.001, 6.298], [1.95, -0.004, 7.686], [1.971, 1.974, 9.113], [-0.014, 1.976, 10.527], [-0.001, 3.956, 0.713], [1.974, 3.929, 2.133], [1.969, 5.931, 3.526], [-0.035, 5.936, 4.933], [-0.028, 3.957, 6.315], [1.951, 3.961, 7.688], [1.971, 5.94, 9.113], [-0.004, 5.936, 10.527], [3.989, -0.001, 0.731], [5.94, -0.025, 2.134], [5.945, 1.952, 3.499], [3.938, 1.98, 4.886], [3.956, 0.001, 6.299], [5.963, 0.005, 7.685], [5.944, 2.006, 9.082], [3.971, 1.977, 10.515], [3.958, 3.956, 0.713], [5.94, 3.984, 2.134], [5.944, 5.961, 3.5], [3.99, 5.936, 4.886], [3.987, 3.958, 6.315], [5.963, 3.953, 7.685], [5.944, 5.909, 9.082], [3.963, 5.936, 10.515]]}}, "second_layer": {"material": "Si0.90625Sn0.09375", "cell": "one special quasirandom structure of 32 atoms, and 4 random cells of 256 for its edges", "unstrained_a_by_Vegards_law_A": 5.535, "mean_strain_in_plane_percent": 1.1, "strain_along_growth_axis_percent": -0.95, "mean_tensile_stress_in_plane_GPa": 1.9, "mean_bond_lengths_A": {"Si–Si": 2.38, "Si–Sn": 2.536, "Sn–Sn": 2.699}, "band_gap_eV": {"HSE06": 0.832, "HSE06 with spin–orbit coupling": 0.804}, "standard_errors_of_the_random_cells_mean_eV": {"valence_edge": 0.008, "conduction_edge": 0.002, "gap": 0.008}, "HSE06_valleys_above_conduction_edge_eV": {"Δ": [0.18, 0.18, 0.0], "X": [0.3, 0.3, 0.15], "L": [0.88, 0.88, 0.88, 0.88], "Γ": [1.95]}, "splitting_of_top_two_valence_bands_from_its_parents_under_this_strain_eV": 0.111, "small_cells_own_highest_level_above_the_valence_edge_eV": 0.03, "structure_before_relaxing": {"cell_A": [[7.914, 0.0, 0.0], [0.0, 7.914, 0.0], [0.0, 0.0, 10.957]], "symbols": ["Si", "Si", "Si", "Si", "Si", "Si", "Si", "Si", "Si", "Si", "Si", "Si", "Si", "Si", "Si", "Si", "Si", "Si", "Si", "Si", "Si", "Si", "Sn", "Si", "Si", "Si", "Si", "Si", "Si", "Sn", "Si", "Sn"], "positions_A": [[0.0, 0.0, 0.685], [1.978, 0.0, 2.054], [1.978, 1.978, 3.424], [0.0, 1.978, 4.793], [0.0, 0.0, 6.163], [1.978, 0.0, 7.533], [1.978, 1.978, 8.902], [0.0, 1.978, 10.272], [0.0, 3.957, 0.685], [1.978, 3.957, 2.054], [1.978, 5.935, 3.424], [0.0, 5.935, 4.793], [0.0, 3.957, 6.163], [1.978, 3.957, 7.533], [1.978, 5.935, 8.902], [0.0, 5.935, 10.272], [3.957, 0.0, 0.685], [5.935, 0.0, 2.054], [5.935, 1.978, 3.424], [3.957, 1.978, 4.793], [3.957, 0.0, 6.163], [5.935, 0.0, 7.533], [5.935, 1.978, 8.902], [3.957, 1.978, 10.272], [3.957, 3.957, 0.685], [5.935, 3.957, 2.054], [5.935, 5.935, 3.424], [3.957, 5.935, 4.793], [3.957, 3.957, 6.163], [5.935, 3.957, 7.533], [5.935, 5.935, 8.902], [3.957, 5.935, 10.272]]}, "structure_after_relaxing": {"cell_A": [[7.914, 0.0, 0.0], [0.0, 7.914, 0.0], [0.0, 0.0, 10.965]], "symbols": ["Si", "Si", "Si", "Si", "Si", "Si", "Si", "Si", "Si", "Si", "Si", "Si", "Si", "Si", "Si", "Si", "Si", "Si", "Si", "Si", "Si", "Si", "Sn", "Si", "Si", "Si", "Si", "Si", "Si", "Sn", "Si", "Sn"], "positions_A": [[0.043, -0.007, 0.738], [1.962, -0.002, 2.112], [1.96, 1.958, 3.426], [0.02, 1.958, 4.764], [0.023, -0.0, 6.11], [1.959, 0.012, 7.512], [1.97, 1.974, 8.917], [0.132, 1.97, 10.403], [0.022, 3.976, 0.714], [1.962, 3.959, 2.111], [1.978, 5.953, 3.404], [0.037, 5.947, 4.743], [0.132, 3.947, 6.017], [1.953, 3.939, 7.505], [1.867, 5.934, 8.805], [0.033, 5.962, 10.299], [3.921, 0.094, 0.837], [5.954, 0.02, 2.088], [5.954, 1.979, 3.453], [3.935, 1.958, 4.77], [3.937, -0.024, 6.14], [5.959, -0.081, 7.411], [5.927, 1.871, 9.02], [3.813, 1.966, 10.413], [3.936, 3.868, 0.811], [5.952, 3.936, 2.084], [5.934, 5.933, 3.425], [3.917, 5.946, 4.746], [3.819, 3.966, 6.048], [5.95, 4.042, 7.416], [6.065, 6.06, 8.902], [3.943, 5.955, 10.296]]}}, "superlattice_before_relaxing": {"cell_A": [[7.914, 0.0, 0.0], [0.0, 7.914, 0.0], [0.0, 0.0, 33.281]], "symbols": ["Ge", "Ge", "Si", "Ge", "Si", "Ge", "Ge", "Ge", "Ge", "Ge", "Ge", "Ge", "Si", "Ge", "Ge", "Ge", "Ge", "Si", "Ge", "Ge", "Ge", "Ge", "Ge", "Ge", "Ge", "Ge", "Si", "Ge", "Ge", "Si", "Ge", "Ge", "Ge", "Ge", "Si", "Ge", "Ge", "Ge", "Ge", "Ge", "Ge", "Si", "Ge", "Ge", "Ge", "Ge", "Si", "Ge", "Si", "Si", "Si", "Si", "Si", "Si", "Si", "Si", "Si", "Si", "Si", "Si", "Si", "Si", "Si", "Si", "Si", "Si", "Si", "Si", "Si", "Si", "Sn", "Si", "Si", "Si", "Si", "Si", "Si", "Sn", "Si", "Sn", "Si", "Si", "Si", "Si", "Si", "Si", "Si", "Si", "Si", "Si", "Si", "Si", "Si", "Si", "Si", "Si"], "positions_A": [[7.882, 7.913, 0.732], [1.974, 0.026, 2.133], [1.969, 1.982, 3.526], [0.019, 1.98, 4.933], [7.913, 0.001, 6.298], [1.95, 7.909, 7.686], [1.971, 1.974, 9.113], [7.9, 1.976, 10.527], [7.913, 3.956, 0.713], [1.974, 3.929, 2.133], [1.969, 5.931, 3.526], [7.879, 5.936, 4.933], [7.886, 3.957, 6.315], [1.951, 3.961, 7.688], [1.971, 5.94, 9.113], [7.909, 5.936, 10.527], [3.989, 7.913, 0.731], [5.94, 7.889, 2.134], [5.945, 1.952, 3.499], [3.938, 1.98, 4.886], [3.956, 0.001, 6.299], [5.963, 0.005, 7.685], [5.944, 2.006, 9.082], [3.971, 1.977, 10.515], [3.958, 3.956, 0.713], [5.94, 3.984, 2.134], [5.944, 5.961, 3.5], [3.99, 5.936, 4.886], [3.987, 3.958, 6.315], [5.963, 3.953, 7.685], [5.944, 5.909, 9.082], [3.963, 5.936, 10.515], [7.882, 7.913, 11.954], [1.974, 0.026, 13.356], [1.969, 1.982, 14.748], [0.019, 1.98, 16.156], [7.913, 3.956, 11.936], [1.974, 3.929, 13.355], [1.969, 5.931, 14.748], [7.879, 5.936, 16.156], [3.989, 7.913, 11.954], [5.94, 7.889, 13.356], [5.945, 1.952, 14.721], [3.938, 1.98, 16.108], [3.958, 3.956, 11.936], [5.94, 3.984, 13.357], [5.944, 5.961, 14.722], [3.99, 5.936, 16.108], [0.043, 7.907, 17.571], [1.962, 7.912, 18.946], [1.96, 1.958, 20.259], [0.02, 1.958, 21.598], [0.023, 7.914, 22.944], [1.959, 0.012, 24.345], [1.97, 1.974, 25.75], [0.132, 1.97, 27.237], [0.022, 3.976, 17.547], [1.962, 3.959, 18.945], [1.978, 5.953, 20.237], [0.037, 5.947, 21.576], [0.132, 3.947, 22.85], [1.953, 3.939, 24.338], [1.867, 5.934, 25.639], [0.033, 5.962, 27.133], [3.921, 0.094, 17.67], [5.954, 0.02, 18.921], [5.954, 1.979, 20.287], [3.935, 1.958, 21.604], [3.937, 7.89, 22.973], [5.959, 7.833, 24.245], [5.927, 1.871, 25.853], [3.813, 1.966, 27.247], [3.936, 3.868, 17.645], [5.952, 3.936, 18.917], [5.934, 5.933, 20.258], [3.917, 5.946, 21.579], [3.819, 3.966, 22.881], [5.95, 4.042, 24.25], [6.065, 6.06, 25.736], [3.943, 5.955, 27.129], [0.043, 7.907, 28.536], [1.962, 7.912, 29.911], [1.96, 1.958, 31.224], [0.02, 1.958, 32.563], [0.022, 3.976, 28.512], [1.962, 3.959, 29.91], [1.978, 5.953, 31.202], [0.037, 5.947, 32.541], [3.921, 0.094, 28.635], [5.954, 0.02, 29.886], [5.954, 1.979, 31.252], [3.935, 1.958, 32.569], [3.936, 3.868, 28.61], [5.952, 3.936, 29.882], [5.934, 5.933, 31.223], [3.917, 5.946, 32.544]]}, "superlattice_after_relaxing": {"cell_A": [[7.914, 0.0, 0.0], [0.0, 7.914, 0.0], [0.0, 0.0, 33.281]], "symbols": ["Ge", "Ge", "Si", "Ge", "Si", "Ge", "Ge", "Ge", "Ge", "Ge", "Ge", "Ge", "Si", "Ge", "Ge", "Ge", "Ge", "Si", "Ge", "Ge", "Ge", "Ge", "Ge", "Ge", "Ge", "Ge", "Si", "Ge", "Ge", "Si", "Ge", "Ge", "Ge", "Ge", "Si", "Ge", "Ge", "Ge", "Ge", "Ge", "Ge", "Si", "Ge", "Ge", "Ge", "Ge", "Si", "Ge", "Si", "Si", "Si", "Si", "Si", "Si", "Si", "Si", "Si", "Si", "Si", "Si", "Si", "Si", "Si", "Si", "Si", "Si", "Si", "Si", "Si", "Si", "Sn", "Si", "Si", "Si", "Si", "Si", "Si", "Sn", "Si", "Sn", "Si", "Si", "Si", "Si", "Si", "Si", "Si", "Si", "Si", "Si", "Si", "Si", "Si", "Si", "Si", "Si"], "positions_A": [[7.88, 7.908, 0.682], [1.974, 0.025, 2.096], [1.967, 1.986, 3.489], [0.02, 1.981, 4.913], [7.914, 0.002, 6.288], [1.947, 7.91, 7.687], [1.968, 1.973, 9.125], [7.901, 1.976, 10.554], [7.899, 3.968, 0.662], [1.974, 3.934, 2.083], [1.971, 5.93, 3.496], [7.879, 5.937, 4.913], [7.885, 3.958, 6.305], [1.949, 3.961, 7.69], [1.968, 5.94, 9.123], [7.91, 5.934, 10.553], [3.989, 7.919, 0.676], [5.937, 7.889, 2.097], [5.944, 1.951, 3.472], [3.934, 1.982, 4.865], [3.955, 0.003, 6.291], [5.965, 0.006, 7.685], [5.947, 2.007, 9.093], [3.971, 1.976, 10.532], [3.969, 3.957, 0.657], [5.937, 3.987, 2.106], [5.94, 5.965, 3.475], [3.989, 5.937, 4.871], [3.987, 3.957, 6.308], [5.965, 3.953, 7.685], [5.947, 5.908, 9.092], [3.962, 5.934, 10.53], [7.882, 7.911, 11.992], [1.982, 0.025, 13.395], [1.981, 1.973, 14.804], [0.013, 1.974, 16.194], [7.917, 3.955, 11.976], [1.982, 3.927, 13.407], [1.98, 5.936, 14.805], [7.876, 5.935, 16.2], [3.991, 7.911, 11.978], [5.934, 7.885, 13.398], [5.934, 1.953, 14.765], [3.945, 1.974, 16.195], [3.955, 3.955, 11.961], [5.933, 3.983, 13.392], [5.936, 5.955, 14.771], [3.998, 5.934, 16.195], [-0.016, 7.914, 17.577], [1.984, 7.91, 18.853], [1.992, 1.946, 20.205], [0.031, 1.952, 21.545], [0.03, 7.919, 22.922], [1.956, 0.015, 24.339], [1.969, 1.974, 25.747], [0.14, 1.969, 27.243], [-0.011, 3.95, 17.583], [1.984, 3.954, 18.893], [1.981, 5.959, 20.187], [0.051, 5.948, 21.559], [0.142, 3.938, 22.823], [1.95, 3.935, 24.33], [1.864, 5.935, 25.628], [0.04, 5.966, 27.131], [3.975, -0.003, 17.569], [5.931, -0.0, 18.932], [5.925, 1.975, 20.275], [3.928, 1.953, 21.603], [3.932, 7.887, 22.97], [5.963, 7.836, 24.235], [5.927, 1.87, 25.859], [3.804, 1.964, 27.254], [3.97, 3.954, 17.576], [5.931, 3.949, 18.932], [5.933, 5.93, 20.278], [3.905, 5.947, 21.569], [3.812, 3.967, 22.874], [5.957, 4.038, 24.236], [6.068, 6.061, 25.731], [3.937, 5.959, 27.128], [0.058, 7.905, 28.55], [1.957, 7.912, 29.974], [1.95, 1.987, 31.277], [-0.018, 1.98, 32.599], [0.029, 3.982, 28.512], [1.957, 3.968, 29.932], [1.977, 5.934, 31.275], [-0.016, 5.939, 32.563], [3.903, 0.094, 28.653], [5.956, 0.023, 29.87], [5.964, 1.982, 31.228], [3.974, 1.98, 32.555], [3.927, 3.871, 28.613], [5.954, 3.94, 29.866], [5.934, 5.938, 31.198], [3.97, 5.939, 32.567]]}, "run_times": ["r²SCAN+rVV10 relaxation of the 32-atom cell in our DFT code, 2 runs (32 atoms): 10 to 21 s each on 16 vCPUs (AMD EPYC, Intel Xeon).", "HSE06 levels of the 32-atom cell in our DFT code, 2 runs (32 atoms): 25 s each on 16 vCPUs (AMD EPYC).", "r²SCAN+rVV10 relaxation of a random cell of 256 atoms in our DFT code, 8 runs (256 atoms): 97 to 237 s each on 32 vCPUs (AMD EPYC, Intel Xeon).", "HSE06 levels of a random cell of 256 atoms in our DFT code, 8 runs (256 atoms): 14 to 25 s each on one H200."]}